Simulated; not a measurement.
{"formula": "SrZrO3", "space_group": "P4/mbm", "property": "Bader charges", "method": {"name": "r²SCAN, with Bader's analysis of the density", "program": "our DFT code", "known_error": "In our tests on over 100 crystals, our DFT code's and VASP's mean charges of an element differed by 0.01 e in the median, and by about 0.3 e at most, in perchlorates, where our DFT code's match a calculation with all the electrons."}, "notes": ["A Bader charge is not an oxidation state: in a salt it's usually smaller, and in an alloy it also counts how the atoms share the space.", "Our own script averages the atoms' charges, and gives any maximum of the density on a bond between two like atoms of a non-metal or metalloid to those atoms.", "The remaining notes are on the crystal's structure and ground state.", "The gap in r²SCAN is typically 20 to 30% too narrow, by our tests."], "structure": {"cell": {"a": 5.775, "c": 4.185}, "sites": [["Sr", "2c", 0, 0.5, 0.5], ["Zr", "2a", 0, 0, 0], ["O", "2b", 0, 0, 0.5], ["O", "4g", 0.1941, 0.6941, 0]], "relaxed_in": "r²SCAN", "starting_structure": "a calculated one from the Open Quantum Materials Database"}, "values": {"mean_charges_e": {"Sr": 1.63, "Zr": 2.65, "O": -1.43}, "mean_basin_volumes_Å3": {"Sr": 16.8, "Zr": 9.8, "O": 14.4}}, "ground_state": {"method": "r²SCAN", "program": "our DFT code", "energy_above_hull_meV_per_atom": 17, "magnetic_order": "none"}, "notes_on_the_results": {"notes": ["The remaining notes are on the crystal's structure and ground state.", "The crystal's relaxation began in space group Pmc2_1 with 10 atoms in the primitive cell, and ended within 0.03 Å of the higher symmetry of space group P4/mbm.", "The crystal lies 17 meV per atom above another structure of this formula, a measured one (COD 1528398) in space group Pnma."]}, "run_times": {"this_property": ["Our DFT code, r²SCAN single point with Bader charges (10 atoms, 280 k-points): 24 s on 4 vCPUs (AMD EPYC)."]}}